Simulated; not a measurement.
{"formula": "KTe3O6F", "space_group": "R-3", "property": "surface energy and band edges", "of": {"face": "(1 0 -1 1)", "termination": "O, with Te2O2F at 1.38 Å beneath it as cut"}, "method": {"name": "r²SCAN on a slab, with HSE06 for the band edges that are marked so", "program": "dft", "known_error": "In our tests on ten faces, ionisation energies were on average 0.4 eV off in HSE06 and 0.8 in r²SCAN, and up to 1.1 and 1.7 too low (MgO), and seven faces' affinities 0.3 and 0.4 eV off on average, and up to 0.9 and 1.2; the surface energy is untested."}, "notes": ["The cut isn't flat, but goes round some atoms.", "The cut breaks 7.8 Te–O (2.17 Å), 3.9 K–O (2.86 Å) and 3.9 Te–F (2.46 Å) bonds per nm², for the two new faces together.", "The slab is bare and stoichiometric. A learned potential (PET-OMat) chose its cut and starting positions, from which r²SCAN relaxed it, with its middle held. A reconstruction may have been missed.", "The values leave out spin–orbit coupling.", "The remaining notes are on the crystal's structure and ground state.", "The gap in r²SCAN is typically 20 to 30% too narrow, by our tests."], "structure": {"cell": {"a": 9.461, "c": 14.125}, "sites": [["K", "6c", 0, 0, 0.1541], ["Te", "18f", 0.018, 0.2649, 0.6291], ["O", "18f", 0.0343, 0.4749, 0.6213], ["O", "18f", 0.0363, 0.5705, 0.9204], ["F", "6c", 0, 0, 0.3431]], "relaxed_in": "r²SCAN", "starting_structure": "a measured one from the Crystallography Open Database", "slab": {"atoms": 66, "thickness_A": 21.3, "surface_cell": {"a": 7.21, "b": 7.21, "gamma": 98.0}}}, "values": {"surface_energy_J_per_m2": 0.48, "ionisation_energy_eV": 7.09, "electron_affinity_eV": 3.41, "ionisation_energy_hse06_eV": 7.63, "electron_affinity_hse06_eV": 3.16, "gap_at_face_eV": 3.68, "tensile_surface_stress_averaged_over_directions_N_per_m": -0.2, "outer_atoms_move_out_from_slab_middle_A": {"O": -0.15}}, "ground_state": {"method": "r²SCAN", "program": "dft", "energy_above_hull_meV_per_atom": 0, "magnetic_order": "none"}, "run_times": {"this_property": ["The learned potential PET-OMat, first guess at the structure, which DFT may not use (22 atoms): 12 s on 4 vCPUs (AMD EPYC).", "The learned potential PET-OMat, screening and relaxations of candidate slabs, 4 runs: from 2.8 min (at most 128 atoms, 1 face) to 11 min (at most 128 atoms, 12 faces) on 16 vCPUs, summing to 23 min.", "r²SCAN relaxation in a fixed cell, 6 runs (cell with vacuum): from 17 s (66 atoms, 4 k-points, 6 steps) to 94 s (110 atoms, 4 k-points, 4 steps) on 16 vCPUs, summing to 4.5 min.", "r²SCAN single point, 9 runs (cell with vacuum): from 8 s (44 atoms, 4 k-points) to 67 s (110 atoms, 9 k-points) on 16 vCPUs, summing to 3.9 min.", "r²SCAN single point, 3 runs (22 atoms): from 16 s (54 k-points) to 33 s (45 k-points) on 4 vCPUs (Intel Xeon), summing to 75 s.", "r²SCAN single point with band energies, 3 runs (9 k-points, cell with vacuum): from 33 s (110 atoms, bands at 6 k-points) to 3.3 min (66 atoms, bands at 17 k-points) on 16 vCPUs, summing to 4.7 min.", "r²SCAN single point with band energies (22 atoms, 3×3×3 k-mesh, bands at 1 k-point): 15 s on 4 vCPUs (Intel Xeon).", "HSE06 single point with band energies (22 atoms, 3×3×3 k-mesh, bands at 3 k-points): 27 s on 16 vCPUs (AMD EPYC).", "HSE06 single point, 3 runs (4 k-points, cell with vacuum): from 36 s (44 atoms) to 83 s (66 atoms) on 16 vCPUs (AMD EPYC), summing to 2.8 min.", "Together these used 10 vCPU-hours.", "These runs were for 3 cuts of its faces together."]}}